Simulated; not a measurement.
{"formula": "K7O2IBr2", "space_group": "I4/mmm", "property": "Bader charges", "method": {"name": "r²SCAN+rVV10, with Bader's analysis of the density", "program": "our DFT code", "known_error": "In our tests on over 100 crystals, our DFT code's and VASP's mean charges of an element differed by 0.01 e in the median, and by about 0.3 e at most, in perchlorates, where our DFT code's match a calculation with all the electrons."}, "notes": ["A Bader charge is not an oxidation state: in a salt it's usually smaller, and in an alloy it also counts how the atoms share the space.", "Our own script averages the atoms' charges, and gives any maximum of the density on a bond between two like atoms of a non-metal or metalloid to those atoms.", "The values leave out spin–orbit coupling.", "The remaining notes are on the crystal's structure and ground state.", "The gap in r²SCAN+rVV10 is typically 20 to 30% too narrow, by our tests."], "values": {"mean_charges_e": {"K": 0.79, "O": -1.52, "I": -0.81, "Br": -0.86}, "mean_basin_volumes_Å3": {"K": 22.1, "O": 20.7, "I": 55.5, "Br": 50.2}}, "structure": {"cell": {"a": 5.172, "c": 26.812}, "sites": [["K", "2a", 0, 0, 0], ["K", "4e", 0, 0, 0.1928], ["K", "8g", 0, 0.5, 0.0986], ["O", "4e", 0, 0, 0.0989], ["I", "2b", 0, 0, 0.5], ["Br", "4e", 0, 0, 0.3156]], "relaxed_in": "r²SCAN+rVV10", "starting_structure": "a calculated one from the Alexandria database"}, "ground_state": {"method": "r²SCAN+rVV10", "program": "our DFT code", "energy_above_hull_meV_per_atom": 2, "magnetic_order": "none"}, "run_times": {"this_property": ["Our DFT code, r²SCAN+rVV10 single point with Bader charges (12 atoms, 100 k-points): 17 s on 4 vCPUs (AMD EPYC)."]}}